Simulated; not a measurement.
{"material": "amorphous Sc₀.₉Al₀.₁O₁.₅ on GaN", "family": "amorphous insulators on GaN and silicon carbide", "design": {"channel": "GaN", "host": "Sc", "guest": "Al", "share": 0.1, "nitrogen": 0}, "what": "one cell of amorphous Sc₀.₉Al₀.₁O₁.₅", "formula": "Al4Sc38O63", "method": "Quenched from the melt with the learned potential PET-MAD, which also gave the vibrations, and relaxed with its cell in r²SCAN (our DFT code). The gap with vibrations is from one snapshot, so its difference from the gap at rest is noisy. A gap is at Γ. It passes over one filled level for every 20 anions, and up to as many empty ones that are spread over fewer than ten atoms. The number of empty levels that are passed over is 1 in r²SCAN, 0 in HSE06, and in dielectric-dependent PBE0 0 at rest and 0 in the snapshot. So those four gaps may not all end on the same level. With no empty level passed over in each, and the same filled ones, the gaps would be 4.16, 5.38, 6.05 and 5.94 eV. Our DFT code is version 0.2.0, and VASP is version 6.6.1, in our patched build r10. PET-MAD gives forces in two ways, as the gradient of its energy and by a quicker direct prediction, which needn't agree with it. This cell was quenched with the gradient, and the glasses in the method's own check against measurements with the direct forces. The optical permittivity is from r²SCAN in VASP.", "check_against_measurements": {"summary": "Barriers for holes were compared with 18 photoemission values from three groups, mostly of simple oxides on GaN. A change of insulator within one group's values was 0.63 eV off, against 1.03 eV for predicting no change, but among the metal oxides alone it was hardly better than predicting no change. Barriers for electrons failed the same check (1.6 eV off, no better than no change), and oxynitrides, the interface's own dipole and the other properties are unchecked.", "properties": {"barrier for holes": {"bar": "missed, with an error in a change of 0.63 eV, where 0.5 was allowed and predicting no change gives 1.03", "least_change_taken_as_resolved": "0.65 eV"}}, "failed": {"barrier for electrons": "an error in a change of 1.63 eV, against a bar of 0.50 and 1.60 for predicting no change"}}, "known_limit": "Against 12 measured cases on GaN and SiC, ten of this method's conduction edges were within about 0.8 eV, as often high as low. MgO's was about 3 eV too low, and that of an oxide of Al and Ti 1.5 eV too high. So a change in the barrier for electrons between insulators was no better than predicting none.", "caveats": ["By our own rule, a cell is partly crystallised if its cations' strongest Bragg peak is over half a perfect crystal's. Glassy ones have 0.15 to 0.4 of it, and some lie between.", "The hybrid's gaps of these glasses can miss those of real films by about 2 eV either way. Silica's is 9.9 eV against a measured 8.9 (Afanas'ev and Stesmans, 2000), and MgO's barriers on GaN are 2.3 eV for holes and 0.1 for electrons, against a measured 1.2 and 2.8 (Supardan and colleagues, 2019)."], "quench_ps": 14.1, "partly_crystallised": false, "density_g_cm3": 3.7, "optical_permittivity_zz": 4.145, "gap_ev": {"r2scan": 4.318, "hse06": 5.376, "dielectric_dependent_pbe0": 6.052, "dielectric_dependent_pbe0_with_vibrations": 5.937}, "cations": {"Al": {"anions_around": 4.5, "median_bond_angstrom": 1.796}, "Sc": {"anions_around": 6.079, "median_bond_angstrom": 2.119}}, "largest_force_left_ev_angstrom": 0.024, "structure_from_learned_potential": {"lattice_angstrom": [[10.836, 0.0, 0.0], [0.0, 10.836, 0.0], [0.0, 0.0, 10.836]], "sites_fractional": [["O", 0.15, 0.8596, 0.0726], ["Al", 0.98, 0.2144, 0.1446], ["Sc", 0.5732, 0.7812, 0.6683], ["Sc", 0.4404, 0.5037, 0.0964], ["Sc", 0.1595, 0.6326, 0.5435], ["Sc", 0.9968, 0.4194, 0.5315], ["O", 0.1767, 0.1814, 0.9101], ["O", 0.9608, 0.6101, 0.5717], ["O", 0.819, 0.4351, 0.0411], ["O", 0.6622, 0.7252, 0.8514], ["O", 0.5054, 0.0648, 0.4436], ["O", 0.1363, 0.7271, 0.7344], ["Sc", 0.1107, 0.0102, 0.9827], ["Sc", 0.2209, 0.7059, 0.1365], ["O", 0.9371, 0.1084, 0.4611], ["Sc", 0.702, 0.5457, 0.9455], ["Al", 0.0428, 0.8712, 0.7595], ["Sc", 0.5564, 0.0401, 0.8494], ["Al", 0.4076, 0.0408, 0.0716], ["Sc", 0.7876, 0.1983, 0.3927], ["O", 0.5555, 0.5835, 0.3516], ["O", 0.0254, 0.9607, 0.6244], ["O", 0.5974, 0.3652, 0.5919], ["O", 0.9548, 0.9489, 0.8898], ["O", 0.2575, 0.0739, 0.1162], ["Sc", 0.5406, 0.5096, 0.7082], ["Sc", 0.763, 0.308, 0.6866], ["O", 0.8928, 0.6241, 0.9288], ["O", 0.5164, 0.0933, 0.1779], ["Sc", 0.4866, 0.7341, 0.9295], ["O", 0.5053, 0.5305, 0.8994], ["O", 0.6305, 0.3108, 0.3382], ["Sc", 0.6373, 0.9504, 0.1395], ["O", 0.8267, 0.3627, 0.4953], ["O", 0.2834, 0.0005, 0.6118], ["Sc", 0.8573, 0.0355, 0.6104], ["O", 0.7108, 0.9726, 0.9517], ["Sc", 0.2922, 0.1096, 0.7686], ["Sc", 0.2921, 0.5187, 0.8449], ["O", 0.5785, 0.3725, 0.0698], ["O", 0.4677, 0.8894, 0.7793], ["O", 0.3233, 0.6513, 0.9896], ["O", 0.3459, 0.323, 0.2214], ["Sc", 0.2973, 0.8277, 0.7022], ["Sc", 0.4676, 0.218, 0.3126], ["O", 0.7211, 0.893, 0.6033], ["O", 0.8524, 0.2583, 0.2291], ["O", 0.7018, 0.1505, 0.5642], ["O", 0.096, 0.3327, 0.155], ["Sc", 0.394, 0.6725, 0.3821], ["Sc", 0.8223, 0.729, 0.5741], ["O", 0.8076, 0.7753, 0.3881], ["O", 0.7974, 0.8223, 0.1321], ["O", 0.9519, 0.2177, 0.9824], ["Sc", 0.2125, 0.4279, 0.3151], ["Sc", 0.8898, 0.92, 0.2622], ["O", 0.5909, 0.6372, 0.0861], ["Sc", 0.1219, 0.1064, 0.5248], ["Sc", 0.9901, 0.4923, 0.0389], ["O", 0.741, 0.0273, 0.301], ["O", 0.6715, 0.1943, 0.8505], ["O", 0.1014, 0.464, 0.8942], ["Sc", 0.674, 0.6883, 0.2476], ["O", 0.2714, 0.7717, 0.5201], ["O", 0.3054, 0.8218, 0.2814], ["O", 0.1579, 0.4908, 0.664], ["O", 0.0566, 0.6126, 0.1541], ["O", 0.3407, 0.3914, 0.9781], ["O", 0.6683, 0.6196, 0.5969], ["O", 0.4058, 0.2678, 0.484], ["Sc", 0.1672, 0.9473, 0.2418], ["Sc", 0.0481, 0.2852, 0.813], ["Sc", 0.8223, 0.8056, 0.922], ["Sc", 0.2494, 0.2627, 0.0681], ["O", 0.1931, 0.9447, 0.8241], ["O", 0.5765, 0.8412, 0.2728], ["O", 0.9026, 0.7727, 0.7444], ["O", 0.0074, 0.053, 0.1691], ["O", 0.3906, 0.3968, 0.7375], ["O", 0.9304, 0.4055, 0.717], ["O", 0.0377, 0.822, 0.3092], ["O", 0.6785, 0.4267, 0.8058], ["O", 0.3055, 0.5223, 0.4677], ["Sc", 0.9573, 0.6505, 0.3077], ["Sc", 0.2825, 0.364, 0.5821], ["Al", 0.5329, 0.1948, 0.5659], ["Sc", 0.5213, 0.3202, 0.9001], ["O", 0.2197, 0.0523, 0.3817], ["O", 0.4821, 0.9053, 0.024], ["O", 0.4737, 0.1438, 0.7092], ["O", 0.3189, 0.5723, 0.23], ["O", 0.1721, 0.2215, 0.6754], ["O", 0.425, 0.1408, 0.9405], ["Sc", 0.8295, 0.1099, 0.9035], ["Sc", 0.6342, 0.9281, 0.4279], ["O", 0.4177, 0.6675, 0.7308], ["O", 0.792, 0.5376, 0.2883], ["Sc", 0.6678, 0.4694, 0.4497], ["Sc", 0.352, 0.941, 0.4519], ["Sc", 0.9965, 0.5877, 0.7664], ["Sc", 0.7265, 0.3849, 0.1852], ["O", 0.1374, 0.3132, 0.4556], ["O", 0.498, 0.8169, 0.5039], ["O", 0.0742, 0.5389, 0.391], ["O", 0.8967, 0.1662, 0.7392]]}, "structure_after_r2scan": {"lattice_angstrom": [[10.84, -0.146, -0.009], [-0.146, 10.68, -0.121], [-0.009, -0.121, 10.95]], "sites_fractional": [["O", 0.1467, 0.8527, 0.0725], ["Al", 0.9791, 0.2182, 0.143], ["Sc", 0.574, 0.7802, 0.6656], ["Sc", 0.4413, 0.5042, 0.0987], ["Sc", 0.1599, 0.6313, 0.5419], ["Sc", 0.9967, 0.4174, 0.5304], ["O", 0.1715, 0.1813, 0.9121], ["O", 0.9602, 0.6105, 0.5668], ["O", 0.8124, 0.4538, 0.0547], ["O", 0.6634, 0.7255, 0.8521], ["O", 0.507, 0.0624, 0.4444], ["O", 0.1346, 0.7299, 0.7272], ["Sc", 0.1158, 0.0036, 0.9829], ["Sc", 0.2211, 0.7016, 0.1361], ["O", 0.9371, 0.1099, 0.4605], ["Sc", 0.7005, 0.5501, 0.9484], ["Al", 0.0428, 0.8746, 0.7551], ["Sc", 0.5585, 0.0407, 0.8529], ["Al", 0.4103, 0.041, 0.072], ["Sc", 0.7874, 0.1987, 0.3927], ["O", 0.5535, 0.5778, 0.3474], ["O", 0.0238, 0.9617, 0.6221], ["O", 0.5977, 0.3628, 0.5937], ["O", 0.9573, 0.9538, 0.8868], ["O", 0.2599, 0.0699, 0.1143], ["Sc", 0.5418, 0.5075, 0.7099], ["Sc", 0.7628, 0.3086, 0.6887], ["O", 0.8964, 0.6258, 0.9249], ["O", 0.5176, 0.0924, 0.1807], ["Sc", 0.4871, 0.7339, 0.9262], ["O", 0.5051, 0.5294, 0.8991], ["O", 0.6297, 0.3072, 0.3408], ["Sc", 0.6362, 0.9478, 0.1418], ["O", 0.8246, 0.3634, 0.4969], ["O", 0.2857, 0.0023, 0.6125], ["Sc", 0.8575, 0.0386, 0.6096], ["O", 0.7137, 0.9757, 0.9556], ["Sc", 0.2922, 0.115, 0.7682], ["Sc", 0.2942, 0.5175, 0.8466], ["O", 0.5769, 0.3723, 0.0686], ["O", 0.4709, 0.8881, 0.7787], ["O", 0.325, 0.6504, 0.9906], ["O", 0.3486, 0.321, 0.2233], ["Sc", 0.2991, 0.8298, 0.7005], ["Sc", 0.4635, 0.2144, 0.3174], ["O", 0.722, 0.8923, 0.6051], ["O", 0.8518, 0.2587, 0.2283], ["O", 0.7024, 0.148, 0.5639], ["O", 0.1021, 0.3313, 0.1597], ["Sc", 0.3956, 0.67, 0.38], ["Sc", 0.824, 0.7303, 0.572], ["O", 0.8049, 0.7804, 0.3881], ["O", 0.7952, 0.8203, 0.1311], ["O", 0.9458, 0.243, 0.9843], ["Sc", 0.2106, 0.4222, 0.3133], ["Sc", 0.8893, 0.9213, 0.2605], ["O", 0.589, 0.6398, 0.0861], ["Sc", 0.1224, 0.1073, 0.5226], ["Sc", 0.9868, 0.492, 0.0321], ["O", 0.7402, 0.0261, 0.3001], ["O", 0.6755, 0.1954, 0.8515], ["O", 0.1043, 0.4684, 0.8901], ["Sc", 0.6751, 0.6861, 0.2477], ["O", 0.2737, 0.7719, 0.5193], ["O", 0.3027, 0.822, 0.2809], ["O", 0.1551, 0.4895, 0.6593], ["O", 0.0538, 0.6077, 0.1559], ["O", 0.341, 0.39, 0.9784], ["O", 0.6671, 0.6194, 0.5958], ["O", 0.4043, 0.263, 0.4883], ["Sc", 0.1682, 0.9463, 0.2407], ["Sc", 0.0503, 0.288, 0.8117], ["Sc", 0.8242, 0.8088, 0.9211], ["Sc", 0.2518, 0.2604, 0.0697], ["O", 0.1954, 0.945, 0.822], ["O", 0.5739, 0.8366, 0.2741], ["O", 0.9019, 0.7724, 0.7428], ["O", 0.006, 0.0549, 0.1599], ["O", 0.3881, 0.3934, 0.7373], ["O", 0.9305, 0.4071, 0.7155], ["O", 0.0349, 0.8242, 0.3085], ["O", 0.6788, 0.4281, 0.8073], ["O", 0.3061, 0.5213, 0.4662], ["Sc", 0.9578, 0.6461, 0.3089], ["Sc", 0.282, 0.3655, 0.5798], ["Al", 0.5322, 0.193, 0.5688], ["Sc", 0.5197, 0.3201, 0.8989], ["O", 0.2235, 0.053, 0.3819], ["O", 0.4833, 0.9052, 0.0224], ["O", 0.4773, 0.1467, 0.7147], ["O", 0.3165, 0.5697, 0.229], ["O", 0.1711, 0.2221, 0.6764], ["O", 0.4252, 0.1403, 0.9429], ["Sc", 0.8319, 0.1162, 0.9062], ["Sc", 0.6362, 0.9257, 0.4285], ["O", 0.417, 0.6634, 0.7322], ["O", 0.7889, 0.5364, 0.2989], ["Sc", 0.6668, 0.4692, 0.4502], ["Sc", 0.3515, 0.9403, 0.452], ["Sc", 0.9962, 0.5899, 0.7633], ["Sc", 0.7222, 0.3811, 0.1876], ["O", 0.1367, 0.3082, 0.4559], ["O", 0.4989, 0.8138, 0.5039], ["O", 0.0751, 0.535, 0.3898], ["O", 0.8969, 0.1681, 0.7418]]}, "run_times": ["r²SCAN and HSE06 on the channel's crystal in our DFT code (4 atoms): 11 s on 16 vCPUs (Intel Xeon).", "melt and quench of the insulator on the channel with PET-MAD, 10 runs (292 atoms): 810 to 1,954 s each on 16 vCPUs (AMD EPYC, Intel Xeon).", "r²SCAN relaxation of the stack in our DFT code, 10 runs (382 atoms): 311 to 629 s each on 16 vCPUs (AMD EPYC, Intel Xeon).", "melt, quench and vibrations of the glass with PET-MAD, on its energy's gradient, 6 runs (105 atoms): 2,249 to 2,988 s each on 4 vCPUs (Intel Xeon).", "r²SCAN relaxation of the glass in our DFT code, 6 runs (105 atoms): 82 to 464 s each on 16 vCPUs (AMD EPYC, Intel Xeon).", "levels of the glass in our DFT code, once with HSE06 and twice with dielectric-dependent PBE0, 6 runs (105 atoms): 220 to 344 s each on 16 vCPUs (AMD EPYC)."]}